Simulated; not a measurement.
{"material": "amorphous Hf₇₃Sr₁₈La₉ oxide", "family": "amorphous high-κ oxides", "design": {"base": "Hf", "second": "La", "second_percent": 9, "third": "Sr", "third_percent": 18, "fourth": null, "fourth_percent": 0, "nitrogen": 0}, "nominal_atomic_percent": {"Hf": 26.31, "La": 3.24, "O": 63.96, "Sr": 6.49}, "method": "One cell of this glass, which learned potentials quenched from the melt and DFT then relaxed. One cell's values scatter about the glass's. Springs kept the hot anions from pairing. So fast a quench leaves more disorder than a real glass has, and the composition may really crystallise or unmix. VASP then calculated the cells in r²SCAN+rVV10 at one k-point, without spin. A cell counts as relaxed if no force is over 0.15 eV/Å. A learned potential proposes how the ions follow a strain or a field, and directions in which it slides are pinned. That can leave one cell's modulus a fifth too high. The moduli are Voigt's averages, an upper bound. Neighbours are counted within 1.32 times the cation's usual distance to its three nearest anions, and their means are over the cations. The mean bond length averages each kind of bond's median. The formation energy is from the elements' crystals and molecules, whose runs had their own cutoff and k-meshes, with no correction. The electrons' responses are plain r²SCAN's. The spectrum is of independent electrons on a finer mesh, with the empty bands raised by HSE06's shift. Tauc's line is fitted where α is 30,000 to 200,000 per cm, and no gap is given where it ends well below the cells' lowest transitions. The index is at 633 nm, from ε∞ in a finite field, with that spectrum's dispersion.", "check_against_measurements": {"summary": "Against measurements on dense films and bulk glasses of oxides and oxynitrides, this method's mean error, and its root-mean-square error in a change, were: density 1% low and 5% (45 cases); Young's modulus 18% low and 21% (29 cases); index 1% high and 3% (34 cases); dielectric constant κ 3% low and 37% (76 cases); Tauc gap 13% low and 23% (31 cases, and 1 with no value). Over amorphous materials of all sorts, they were 1% high and 2% for 50 bond lengths, and 1% high and 13% for 53 coordination numbers. No formation energy or thermal conductivity was compared.", "properties": {"density": {"bar": "met", "least_change_taken_as_resolved": "12%"}, "Young's modulus": {"bar": "missed, with an error in a change of 21% (23% among films), against a bar of 11% and 64% for predicting no change", "least_change_taken_as_resolved": "26%"}, "refractive index": {"bar": "missed, with an error in a change of 4.1% among films, against a bar of 3.5% and 19% for predicting no change", "least_change_taken_as_resolved": "7%"}, "dielectric constant κ": {"bar": "missed, with an error in a change of 37% (45% among films), against a bar of 15% and 90% for predicting no change", "least_change_taken_as_resolved": "57%"}, "Tauc gap": {"bar": "missed, with an error in a change of 23%, against a bar of 9% and 39% for predicting no change", "least_change_taken_as_resolved": "26%"}, "mean bond length": {"bar": "missed, with an error in a change of 2.7% among films, against a bar of 2% and 22% for predicting no change", "least_change_taken_as_resolved": "4%"}, "mean coordination number": {"bar": "missed, with an error in a change of 13% (15% among films), against a bar of 10% and 69% for predicting no change", "least_change_taken_as_resolved": "17%"}}}, "atoms_in_the_cell": {"Hf": 27, "La": 2, "O": 64, "Sr": 7}, "density_g_per_cm3": 8.116, "youngs_modulus_gpa": 123.984, "mean_coordination": 6.5, "mean_bond_length_angstrom": 2.227, "formation_energy_ev_per_atom": -3.676, "bulk_modulus_gpa": 115.646, "shear_modulus_gpa": 46.917, "failures": [], "structure_from_the_learned_potential": {"cubic_cell_side_angstrom": 11.174, "positions_angstrom": {"Hf": [[4.197, 0.853, 2.928], [0.833, 8.072, 2.793], [8.75, 6.694, 0.231], [2.621, 9.82, 4.785], [8.806, 8.5, 3.114], [1.284, 10.276, 8.652], [9.022, 1.289, 7.157], [5.72, 6.658, 7.31], [10.181, 5.266, 2.87], [9.533, 3.02, 0.793], [0.444, 2.08, 8.717], [7.546, 2.67, 4.056], [1.921, 7.618, 6.928], [2.157, 2.015, 5.736], [6.775, 1.274, 1.294], [6.688, 3.7, 9.56], [4.689, 4.004, 1.593], [4.461, 9.277, 8.416], [3.719, 1.405, 8.643], [1.714, 5.409, 1.161], [6.495, 9.266, 0.677], [10.839, 3.645, 5.864], [8.085, 5.562, 5.567], [0.98, 7.33, 10.08], [4.713, 6.63, 11.002], [1.414, 2.036, 0.555], [6.692, 0.34, 9.108]], "La": [[10.079, 10.531, 0.12], [10.024, 5.228, 8.699]], "O": [[10.042, 7.115, 1.941], [2.498, 8.382, 8.926], [5.629, 4.721, 8.164], [9.899, 3.07, 7.749], [7.61, 2.127, 8.451], [5.919, 9.727, 9.857], [3.607, 6.417, 6.792], [2.341, 2.569, 9.748], [6.245, 1.24, 3.4], [9.385, 3.911, 4.221], [2.671, 3.619, 1.159], [0.928, 6.007, 3.008], [1.241, 3.462, 4.726], [2.528, 0.857, 1.67], [1.846, 0.852, 7.601], [6.087, 6.205, 5.352], [0.992, 6.337, 8.231], [5.38, 1.929, 9.7], [8.188, 1.216, 5.29], [9.882, 7.364, 9.841], [3.874, 5.859, 1.82], [4.986, 7.331, 9.158], [10.759, 1.328, 1.295], [7.602, 2.71, 0.061], [4.659, 8.329, 0.822], [8.875, 9.34, 4.876], [1.453, 8.05, 4.928], [10.714, 1.634, 5.882], [0.914, 0.613, 10.301], [0.068, 3.877, 1.752], [8.873, 4.887, 1.389], [1.17, 3.457, 7.315], [10.048, 5.487, 6.265], [7.634, 0.001, 11.096], [10.577, 9.557, 2.584], [0.39, 8.988, 7.417], [5.429, 10.838, 1.42], [4.392, 10.484, 4.23], [6.03, 4.072, 3.113], [8.551, 8.787, 0.773], [0.555, 9.316, 10.322], [8.493, 1.945, 2.34], [6.912, 8.976, 2.798], [2.785, 6.088, 10.556], [10.47, 0.376, 8.379], [3.066, 9.391, 6.737], [5.159, 0.067, 7.787], [3.712, 2.584, 7.005], [6.763, 7.022, 0.512], [1.639, 0.305, 4.756], [5.385, 4.616, 11.017], [8.12, 5.115, 9.993], [5.766, 8.644, 6.996], [3.653, 2.211, 4.269], [7.829, 6.54, 7.306], [4.938, 2.08, 1.339], [1.52, 7.624, 0.966], [3.232, 10.73, 9.41], [0.278, 5.589, 10.91], [2.319, 9.352, 2.847], [8.52, 6.553, 3.848], [10.699, 2.968, 10.323], [7.218, 3.776, 5.704], [7.954, 10.779, 7.718]], "Sr": [[10.47, 0.542, 3.775], [6.583, 10.423, 5.335], [4.799, 4.096, 5.462], [2.867, 9.868, 0.552], [9.182, 8.7, 7.285], [5.72, 6.912, 3.097], [2.968, 4.712, 8.516]]}}, "structure_relaxed_by_dft": {"cubic_cell_side_angstrom": 11.128, "positions_angstrom": {"Hf": [[4.173, 0.839, 2.952], [0.846, 8.006, 2.76], [8.762, 6.656, 0.186], [2.509, 9.82, 4.785], [8.759, 8.426, 3.065], [1.263, 10.24, 8.585], [9.006, 1.219, 7.18], [5.682, 6.647, 7.224], [10.197, 5.235, 2.868], [9.478, 2.998, 0.802], [0.462, 2.064, 8.71], [7.496, 2.651, 4.07], [1.889, 7.568, 6.873], [2.101, 2.051, 5.717], [6.733, 1.239, 1.336], [6.683, 3.666, 9.522], [4.734, 4.016, 1.638], [4.415, 9.242, 8.36], [3.71, 1.417, 8.587], [1.77, 5.373, 1.138], [6.504, 9.192, 0.648], [10.717, 3.601, 5.849], [8.01, 5.561, 5.511], [1.018, 7.305, 10.037], [4.774, 6.589, 10.918], [1.412, 2.057, 0.594], [6.647, 0.325, 9.097]], "La": [[10.062, 10.509, 0.089], [10.074, 5.151, 8.684]], "O": [[10.064, 7.061, 1.883], [2.477, 8.34, 8.846], [5.602, 4.729, 8.164], [9.842, 3.006, 7.73], [7.593, 2.079, 8.447], [5.814, 9.694, 9.828], [3.579, 6.389, 6.641], [2.341, 2.577, 9.711], [6.227, 1.149, 3.442], [9.328, 3.873, 4.197], [2.731, 3.595, 1.163], [0.992, 5.972, 2.99], [1.199, 3.525, 4.73], [2.514, 0.826, 1.691], [1.85, 0.859, 7.543], [6.069, 6.26, 5.22], [1.023, 6.298, 8.186], [5.353, 1.92, 9.678], [8.167, 1.223, 5.341], [9.897, 7.337, 9.796], [3.891, 5.849, 1.848], [4.897, 7.303, 9.051], [10.703, 1.313, 1.298], [7.564, 2.656, 0.079], [4.649, 8.253, 0.841], [8.802, 9.45, 4.748], [1.368, 8.042, 4.901], [10.728, 1.569, 5.905], [0.951, 0.627, 10.283], [0.129, 3.83, 1.718], [8.861, 4.869, 1.406], [1.129, 3.462, 7.313], [9.971, 5.432, 6.297], [7.581, 11.085, 11.056], [10.597, 9.504, 2.571], [0.359, 8.936, 7.365], [5.405, 10.743, 1.468], [4.34, 10.36, 4.244], [6.055, 3.894, 3.15], [8.56, 8.763, 0.836], [0.597, 9.291, 10.287], [8.453, 1.914, 2.356], [6.819, 8.709, 2.733], [2.821, 6.047, 10.502], [10.461, 0.311, 8.404], [2.991, 9.38, 6.696], [5.138, 0.087, 7.733], [3.679, 2.625, 6.973], [6.804, 7.106, 0.105], [1.604, 0.37, 4.628], [5.453, 4.602, 11.015], [8.164, 5.017, 9.96], [5.685, 8.629, 6.903], [3.623, 2.21, 4.274], [7.751, 6.535, 7.248], [4.915, 2.064, 1.389], [1.562, 7.587, 0.936], [3.2, 10.695, 9.343], [0.318, 5.537, 10.841], [2.524, 9.089, 2.875], [8.838, 6.579, 3.964], [10.649, 2.946, 10.284], [7.149, 3.776, 5.709], [7.926, 10.671, 7.736]], "Sr": [[10.308, 0.491, 3.79], [6.528, 10.458, 5.388], [4.741, 4.144, 5.373], [2.888, 9.85, 0.526], [9.14, 8.613, 7.157], [4.762, 7.671, 3.316], [2.978, 4.698, 8.461]]}}, "run_times": ["melt and quench on the learned potential PET-MAD-S 1.6 (with VASP's single points, to correct its pressure), 6 runs (100 to 102 atoms): 7,534 to 17,167 s each on 4 vCPUs (AMD EPYC, Intel Xeon).", "r²SCAN+rVV10 relaxation in VASP, 6 runs (100 to 102 atoms): 457 to 2,252 s each on 16 vCPUs (AMD EPYC).", "r²SCAN response to a field in VASP, 4 runs (100 to 102 atoms): 1,398 to 3,715 s each on 16 vCPUs (AMD EPYC, Intel Xeon).", "r²SCAN+rVV10 force constants in VASP, 4 runs (100 to 102 atoms): 951 to 1,701 s each on 16 vCPUs (AMD EPYC).", "r²SCAN+rVV10 elastic constants in VASP, 6 runs (100 to 102 atoms): 1,255 to 2,387 s each on 16 vCPUs (AMD EPYC, Intel Xeon).", "HSE06 levels in VASP, 4 runs (100 to 102 atoms): 287 to 465 s each on 16 vCPUs (AMD EPYC, Intel Xeon).", "r²SCAN optical spectrum in VASP, 4 runs (100 to 102 atoms): 614 to 1,346 s each on 16 vCPUs (AMD EPYC, Intel Xeon)."]}